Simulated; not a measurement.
{"formula": "PrMn2Si2", "space_group": "I4/mmm", "property": "magnetic moments under pressure", "method": {"name": "r²SCAN, from cells of slightly less and more volume with the shape and atoms relaxed, at 0 K", "program": "our DFT code", "known_error": "In our tests of r²SCAN on three strongly magnetic metals, the net moment's fall with pressure was within 12% of the measured one in two of them, but three times too small in YFe₂, and in 29 crystals whose d ln m/d ln V was 1 or more, another meta-GGA found no magnetic order in half, and typically differed by a factor of two in the rest; none of those tests used our PAW files with 4f in the core."}, "notes": ["r²SCAN can give V, Cr or Mn moments that are too large, or that the real metal lacks, and may then make it far too soft. In one test, on ten metals in which a third or more of the atoms were of those elements and had at least 1 μB, three bulk moduli were 24 to 43% below the measured ones, and the rest within 18%.", "The remaining notes are on the crystal's structure and ground state.", "Pr is calculated as trivalent, with its 4f electrons held in the core, so their moment and levels are left out. Its PAW file is pslibrary's, regenerated with an added f projector that was set by agreement with VASP.", "r²SCAN can give a metal moments that are too large, or that the real one lacks, and can choose the wrong order.", "r²SCAN's large moments on Mn made several metals' volumes over 5% too large in our tests."], "caution": "The crystal's structure or ground state is in some doubt; see the notes after the results.", "structure": {"cell": {"a": 4.149, "c": 10.482}, "sites": [["Pr", "2a", 0, 0, 0], ["Mn", "4d", 0, 0.5, 0.25], ["Si", "4e", 0, 0, 0.382]], "relaxed_in": "r²SCAN", "starting_structure": "a measured one from the Crystallography Open Database"}, "values": {"log_moment_slope_with_log_volume": 0.76, "hydrostatic_bulk_modulus_GPa": 89.7}, "ground_state": {"method": "r²SCAN", "program": "our DFT code", "energy_above_hull_meV_per_atom": 0, "magnetic_order_without_4f_moments": "antiferromagnetic"}, "notes_on_the_results": {"notes": ["With 2% less and more volume (steps of 0.02 in ln V), and the shape and atoms relaxed, in the same magnetic order, the pressure changes by +1.87 and −1.72 GPa, which is a bulk modulus of 89.7 GPa. Each 1% of volume changes a by 0.32% and c by 0.36%.", "The integral of the spin density's size, which is 1.62 μB per atom, changes by −1.55% when squeezed and by +1.48% when stretched, so d ln m/d ln V is 0.76.", "The remaining notes are on the crystal's structure and ground state.", "Its volume ends 6% larger than in the measured structure from which it began, which is beyond the usual error."]}, "run_times": {"this_property": ["Our DFT code, r²SCAN relaxation in a fixed cell, 5 runs (5 atoms, 972 k-points, spin-polarised): from 10 s (1 step) to 23 s (3 steps) on 16 vCPUs (AMD EPYC), summing to 72 s."]}}